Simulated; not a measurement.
{"formula": "BaAcTcN4", "space_group": "P2_1/m", "property": "refractive index and optical absorption", "method": {"name": "r²SCAN by independent particles, moved to HSE06's gap, without excitons, local fields, phonons or spin–orbit coupling", "program": "dft", "known_error": "In our tests on 54 crystals with direct gaps over 1.2 eV, it missed the refractive index measured below the gap by 3% on average, while Abbe numbers were about a quarter too high, and absorption near the edge was often only half the measured."}, "notes": ["The onsets share the error of HSE06's gap. In our tests on 150 semiconductors to which it gave 1 to 4 eV, HSE06 missed the measured gap by 0.3 eV on average, and was up to about 1 eV too narrow in ionic ones.", "Coordinates of k are in the reciprocal axes of the conventional cell.", "The remaining notes are on the crystal's structure and ground state.", "The gap in r²SCAN is typically 20 to 30% too narrow, by our tests."], "structure": {"cell": {"a": 6.296, "b": 5.904, "c": 7.58, "beta": 106.76}, "sites": [["Ba", "2e", 0.218, 0.25, 0.4307], ["Ac", "2e", 0.2753, 0.25, 0.9476], ["Tc", "2e", 0.7337, 0.25, 0.8099], ["N", "2e", 0.9027, 0.25, 0.0451], ["N", "2e", 0.919, 0.25, 0.667], ["N", "4f", 0.4474, 0.5072, 0.2281]], "relaxed_in": "r²SCAN", "starting_structure": "a calculated one from the Alexandria database"}, "values": {"refractive_index_at_long_wavelengths": 2.42, "electronic_permittivity": 5.85, "refractive_index_at_589_nm": 2.57, "refractive_index_at_589_nm_by_polarisation": {"along b": 2.52, "perpendicular to the ab plane": 2.53, "along a": 2.64}, "birefringence_at_long_wavelengths": 0.102, "birefringence_at_589_nm": 0.12, "abbe_number": 11, "onset_of_direct_absorption_at_1_per_μm_eV": 2.94, "onset_above_band_gap_eV": 0.16, "onset_of_direct_absorption_at_10_per_μm_eV": 3.41, "direct_absorption_at_589_nm_per_μm": 0, "efficiency_of_an_ideal_solar_cell_0.5_μm_thick_by_direct_absorption_percent": 4.8}, "ground_state": {"method": "r²SCAN", "program": "dft", "energy_above_hull_meV_per_atom": 0, "magnetic_order": "none"}, "notes_on_the_results": {"notes": ["Every transition is moved up by 0.66 eV, which makes the least direct gap 2.92 eV, as in HSE06. The band gap in HSE06 is 2.78 eV, and without phonons nothing is absorbed between the two.", "The transition across r²SCAN's least direct gap, at a point near k = (0.23, 0.06, −0.01), is weak: its Kane energy 2|p|²/m is 0.15 eV, as a mean over polarisations. The first transition at that point whose mean Kane energy is 1 eV or more lies 1.25 eV higher.", "Some polarisation reaches 1 per μm at 2.92 eV, and at 3.23 eV all of them do, a spread of 0.31 eV. The first polarisation lies at 8° from c and the last at 3° from a, 68° apart.", "Up to 10 eV, the mean ε₂, smoothed by 0.1 eV, has peaks of 6.4 at 4.5 eV and 8.4 at 7.2 eV.", "Sunlight (AM1.5G) offers 3.3 mA/cm² above the band gap of 2.78 eV, of which a film 500 nm thick on a mirror, with no reflection at its front, absorbs 2.1 by direct transitions. With only the radiative loss of a perfect absorber with that gap, a film's efficiency would be 4.8%."]}, "run_times": {"this_property": ["HSE06 single point with band energies (14 atoms, 36 k-points, bands at 9 k-points): 71 s on 16 vCPUs (Intel Xeon).", "r²SCAN single point with independent-particle optics, 2 runs (14 atoms, 60 k-points): 47 s (1 k-point for the optics, 67 empty bands) and 11 min (97 empty bands, k·p interpolation between the k-points) on 4 vCPUs (Intel Xeon).", "Together these used 67 vCPU-minutes."]}}